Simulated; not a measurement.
{"formula": "Tb2Au2Sn", "space_group": "P4/mbm", "property": "band gap", "method": {"name": "HSE06, without phonons or spin–orbit coupling", "program": "our DFT code", "known_error": "In our tests HSE06 closed several narrow gaps, of up to 0.3 eV, and an optical one of 0.75 eV. A zero can also be false where the real crystal has a lower symmetry."}, "notes": ["The remaining notes are on the crystal's structure and ground state.", "Tb is calculated as trivalent, with its 4f electrons held in the core, so their moment and levels are left out. Its PAW file is pslibrary's, regenerated with an added f projector that was set by agreement with VASP.", "The ground state's values with spin–orbit coupling are our DFT code's without it, plus the changes that VASP finds in r²SCAN, since our DFT code can't add it with our PAW files that hold 4f electrons in the core."], "values": {"band_gap_eV": 0.0}, "structure": {"cell": {"a": 7.87, "c": 3.787}, "sites": [["Tb", "4g", 0.1706, 0.6706, 0], ["Au", "4h", 0.3727, 0.8727, 0.5], ["Sn", "2b", 0, 0, 0.5]], "relaxed_in": "r²SCAN", "starting_structure": "a calculated one from the Materials Project"}, "ground_state": {"method": "r²SCAN", "program": "our DFT code", "energy_above_hull_meV_per_atom": 41, "band_gap_eV": 0.0, "band_gap_with_spin_orbit_eV": 0.0, "magnetic_order_without_4f_moments": "none"}, "run_times": {"this_property": ["Our DFT code, HSE06 single point with band energies (10 atoms, 64 k-points, bands at 5 k-points): 2.4 min on 16 vCPUs (AMD EPYC)."]}}